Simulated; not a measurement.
{"formula": "Ni7IrPt4", "space_group": "P-3m1", "property": "magnetocrystalline anisotropy and orbital moments", "method": {"name": "r²SCAN with spin–orbit coupling, in the projected form, by second variation, summed by tetrahedra", "program": "dft", "known_error": "On 20 ferromagnetic metals in our tests, given their measured structures and orders, it had the measured easy direction for 16 and the anisotropy constant within a factor of two for 10, but another order can reverse its sign. r²SCAN has no unique form for spins that can tilt. On 60 random magnets with small cells, in the DFT code but with smearing, older PAW data and coarser k-meshes, the spin–orbit part in its multicollinear form, which we trust less, differed from the projected form's by a median of 21%, and had the other sign for 6. In the projected form, second variation came within 10% of self-consistent runs for 56 of the 58 of those that had both."}, "notes": ["These values belong to the calculated collinear order, which may well not be the real one, and another order would have others.", "With so heavy an element, second variation can be a third off a self-consistent result.", "The anisotropy is for 0 K, and includes the dipolar energy. We haven't tested the orbital moments against measurements.", "The remaining notes are on the crystal's structure and ground state.", "r²SCAN can give a metal moments that are too large, or that the real one lacks, and can choose the wrong order."], "caution": "The crystal's structure or ground state is in some doubt; see the notes after the results.", "structure": {"cell": {"a": 2.668, "c": 25.023}, "sites": [["Ni", "1a", 0, 0, 0], ["Ni", "2c", 0, 0, 0.2467], ["Ni", "2d", "1/3", "2/3", 0.1713], ["Ni", "2d", "1/3", "2/3", 0.418], ["Ir", "1b", 0, 0, 0.5], ["Pt", "2d", "1/3", "2/3", 0.6674], ["Pt", "2d", "1/3", "2/3", 0.9148]], "relaxed_in": "r²SCAN", "starting_structure": "a calculated one from the Alexandria database"}, "values": {"anisotropy_constant_MJ_per_m3": 1.71, "anisotropy_energy_meV_per_magnetic_atom": 0.23, "easy_axis": "c", "direction_is_clear_of_the_k_point_error": true, "orbital_moments_μB": {"spins along c": {"Ni1": 0.046, "Ni2": 0.06, "Ni3": 0.06, "Ni4": 0.043, "Pt1": 0.031, "Pt2": 0.024}, "spins along a": {"Ni1": 0.024, "Ni2": 0.049, "Ni3": 0.042, "Ni4": 0.009, "Pt1": 0.056, "Pt2": 0.056}}}, "ground_state": {"method": "r²SCAN", "program": "dft", "energy_above_hull_meV_per_atom": 62, "magnetic_order": "antiferromagnetic", "kind_of_order_is_decided_in_this_method": false}, "notes_on_the_results": {"notes": ["In the calculated order, spins are parallel out to 3.61 Å, and opposed in all of the Ni4–Ni4 pairs at 4.38 Å and in none of the Ni2–Ni3 pairs at 4.49 Å. An element's sites are numbered as they come in the structure. The real crystal's pattern can be another.", "Spin–orbit coupling is added to the collinear state by second variation. In r²SCAN the spin moments within atomic spheres are Ni1 ±1.02, Ni2 ±0.85, Ni3 ±0.96, Ni4 ±0.89, Pt1 ±0.17, Pt2 ±0.17 μB.", "The easy axis is c. Spins at right angles to it, along a, cost 0.235 meV per magnetic atom more, so K = 1.71 MJ/m³, to within about 0.05 from the k-points and how they are summed.", "In meV per magnetic atom, the energy along a less that along c is made of +0.254 from spin–orbit coupling in second variation with smearing, −0.002 from removing the smearing and −0.018 from the dipolar fields between the atoms (without a sample's shape). Half the change in each element's spin–orbit energy is Ni +0.150, Ir −0.026, Pt +0.159. That splits what two elements cause together equally between them, and would add up to the first part if second order were exact.", "Orbital moments are means over a site's atoms, projected on orthogonalised (Löwdin) atomic orbitals, in second variation, and positive where parallel to the atom's spin.", "The dipolar part is summed over the spin density of the run without spin–orbit coupling. It leaves out each atom's field on itself, taking an atom to be all the points that lie nearest to it.", "In its projected form, r²SCAN sees the spin density only along the direction that is being tested, so a tilt of the spins away from that direction has no exchange field.", "The finest k-mesh has 5,292 points. The directions' energies are summed on it by tetrahedra, which have no smearing but converge more slowly with the k-mesh. The density, the spin and orbital moments and the elements' shares have a Gaussian smearing of 0.1 eV. The PAW data and the cutoff, of 627 eV, are the defaults of the DFT code.", "The remaining notes are on the crystal's structure and ground state.", "The magnetic order is undecided, since the lowest states are too close to rank with confidence."]}, "run_times": {"this_property": ["r²SCAN single point (24 atoms, 196 k-points, spin-polarised): 3.6 min on 8 vCPUs (Intel Xeon).", "NumPy and SciPy, dipolar sum over the spin density: 29 s on 8 vCPUs (Intel Xeon).", "r²SCAN single point with force-theorem magnetic anisotropy, continued from the converged state, 3 runs (24 atoms, 196 k-points, spin-polarised): from 6.7 min to 50 min (5,292-point k-mesh for the non-self-consistent bands) on 8 vCPUs (Intel Xeon), summing to 92 min.", "Together these used 13 vCPU-hours."]}}